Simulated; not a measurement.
{"formula": "LaIrCuIn5", "space_group": "Imm2", "property": "relaxed structure and formation energy", "method": {"name": "r²SCAN", "program": "dft", "known_error": "On alloys and other crystals with few anions or none in our tests, it missed measured formation enthalpies by 0.05 eV per atom and volumes by 1.5% on average. Its competing phases and elements may have used any of our builds. Put on one zero, their energies agreed within 0.13 meV per atom in nine of ten, but about one magnetic run in fifty ended in another state."}, "notes": ["A learned potential took the relaxation's first steps, and DFT finished it. No distortion of lower symmetry was looked for, except any that an order of spins or orbitals brings, so the crystal may be unstable against one.", "The values with spin–orbit coupling rest on a further run, with no atom moved. All the others leave it out.", "The hull is built from a list of measured and predicted phases of these elements, in the same method. Most of those were relaxed by a learned potential and then loosely by DFT, which in a few left the potential's cell as it was.", "In our tests the cohesive energies of 22 transition metals missed by 0.4 eV per atom on average, and a compound carries its elements' errors in proportion.", "The states at the Fermi level are averaged over about 0.1 eV.", "A label such as In1 counts that element's sites, in the structure's order.", "The formation energy is relative to double hcp La, fcc Ir, fcc Cu and tetragonal In.", "Our list of phases has no other structure of this formula, so none was compared."], "values": {"formation_energy_eV_per_atom": -0.383, "energy_above_hull_meV_per_atom": 84, "cohesive_energy_eV_per_atom": 3.75, "band_gap_eV": 0.0, "states_at_fermi_level_per_eV_per_atom": 0.39, "unenhanced_sommerfeld_coefficient_mJ_per_K2_per_mol_of_atoms": 0.91, "density_g_per_cm3": 8.94, "volume_Å3_per_atom": 22.49, "magnetic_order": "none", "formation_energy_with_spin_orbit_eV_per_atom": -0.381, "band_gap_with_spin_orbit_eV": 0.0, "states_at_fermi_level_with_spin_orbit_per_eV_per_atom": 0.39, "dimensions_of_bonding": 3, "is_polar": true, "nearest_neighbours_Å": {"Cu–In": 2.61, "Ir–In": 2.67, "La–Ir": 3.23}, "neighbours": {"La": "2 Ir at 3.23 Å, 2 Cu at 3.44 Å and 14 In at 3.58 to 4.07 Å", "Ir": "7 In (3 at 2.67 and 4 at 2.85 Å) and 2 La at 3.23 Å", "Cu": "7 In (2 at 2.61, 1 at 2.63 and 4 at 2.86 Å) and 2 La at 3.44 Å", "In1": "1 Cu at 2.63 Å, 1 Ir at 2.67 Å (Cu–In–Ir 180°), 8 In (4 at 3.06 and 4 at 3.14 Å) and 2 La at 4.02 Å", "In2": "1 Ir at 2.67 Å, 2 Cu at 2.86 Å, 6 In (2 at 3.06, 3 at 3.07 and 1 at 3.20 Å) and 2 La at 3.58 Å", "In3": "1 Cu at 2.61 Å, 2 Ir at 2.85 Å, 6 In at 3.07 to 3.20 Å and 3 La (2 at 3.72 and 1 at 3.75 Å)"}, "lowest_mixture_of_other_formulas": [{"formula": "LaIrIn5", "space_group": "P4/mmm", "share_of_atoms": 0.875, "formation_energy_eV_per_atom": -0.533, "structure_is_from": "the Materials Project"}, {"formula": "Cu", "share_of_atoms": 0.125}], "energy_above_that_mixture_meV_per_atom": 84}, "structure": {"cell": {"a": 4.32, "b": 8.029, "c": 10.376}, "sites": [["La", "2a", 0, 0, 0], ["Ir", "2b", 0, 0.5, 0.2689], ["Cu", "2b", 0, 0.5, 0.7585], ["In", "2b", 0, 0.5, 0.0115], ["In", "4d", 0, 0.1909, 0.3633], ["In", "4d", 0, 0.1946, 0.6719]], "relaxed_in": "r²SCAN", "before_relaxation": {"source": "a calculated one from the Open Quantum Materials Database", "space_group": "Imm2", "cell": {"a": 4.354, "b": 8.078, "c": 10.467}, "sites": [["La", "2a", 0, 0, 0], ["Ir", "2b", 0, 0.5, 0.2593], ["Cu", "2b", 0, 0.5, 0.7488], ["In", "2b", 0, 0.5, 0.0024], ["In", "4d", 0, 0.1945, 0.3603], ["In", "4d", 0, 0.1947, 0.6647]]}}, "notes_on_the_results": {"notes": ["No lower state came from starting with parallel or opposed spins."]}, "run_times": {"relaxation_and_ground_state": ["The learned potential PET-MAD, first guess at the structure, which DFT may not use (8 atoms): 14 s on 4 vCPUs (Intel Xeon).", "r²SCAN single point, 7 runs (8 atoms): from 17 s (256 k-points, light settings) to 44 s (192 k-points, spin-polarised, light settings) on 4 vCPUs (Intel Xeon), summing to 3.4 min.", "r²SCAN single point, 3 runs (16 atoms, spin-polarised, light settings): from 16 s (96 k-points) to 24 s (128 k-points) on 16 vCPUs (AMD EPYC), summing to 57 s.", "r²SCAN relaxation (8 atoms, 288 k-points, 6 steps): 12 s on 16 vCPUs (AMD EPYC).", "r²SCAN single point with band energies (8 atoms, 288 k-points, bands at 228 k-points): 13 s on 16 vCPUs (AMD EPYC).", "r²SCAN single point with density of states (8 atoms, 135 k-points, 1,080-point k-mesh for the density of states): 9 s on 16 vCPUs (AMD EPYC).", "r²SCAN+SOC single point with density of states (8 atoms, 135 k-points, 1,080-point k-mesh for the density of states): 29 s on 16 vCPUs (AMD EPYC).", "Together these used 46 vCPU-minutes."]}}